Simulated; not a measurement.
{"formula": "Ti3IrAl2N", "space_group": "Fd-3m", "property": "electric field gradients and quadrupole couplings", "method": {"name": "r²SCAN", "program": "dft", "known_error": "These runs use's own PAW data, which differ from the ground state's."}, "notes": ["The gradients are for atoms at rest. Vzz is the tensor's principal value of largest size. A coupling is the size of eQVzz/h, for the isotope's tabulated quadrupole moment Q (Stone, IAEA, INDC(NDS)-0833, 2021).", "Spin–orbit coupling is left out, which can move the gradients at and beside Ir. In our tests it moved some heavy elements' by next to nothing, and Bi's in Bi₂Se₃ by over half."], "caution": "Some of these results are doubtful; see the notes after them.", "structure": {"origin_choice": 2, "cell": {"a": 11.477}, "sites": [["Ti", "48f", 0.4405, 0.125, 0.125], ["Ir", "16c", 0, 0, 0], ["Al", "32e", 0.2098, 0.2098, 0.2098], ["N", "16d", 0.5, 0.5, 0.5]], "relaxed_in": "r²SCAN", "starting_structure": "a guess, made by putting other elements into another crystal's structure, and relaxing or resizing it with learned potentials"}, "values": {"sites": {"Ti": {"Vzz_1e21_V_per_m2": 1.78, "asymmetry": 0.56, "isotope": "49Ti", "quadrupole_coupling_size_MHz": 10.6, "highest_NQR_line_MHz": 2.2}, "Ir": {"Vzz_1e21_V_per_m2": 7.53, "asymmetry": 0.0, "Vzz_axis": "along ⟨111⟩", "isotope": "191Ir", "quadrupole_coupling_size_MHz": 149, "highest_NQR_line_MHz": 74.3}, "Al": {"Vzz_1e21_V_per_m2": 0.58, "asymmetry": 0.0, "isotope": "27Al", "quadrupole_coupling_size_MHz": 2.06, "highest_NQR_line_MHz": 0.618}, "N": {"Vzz_1e21_V_per_m2": -0.5, "asymmetry": 0.0, "isotope": "14N", "quadrupole_coupling_size_MHz": 0.247, "highest_NQR_line_MHz": 0.185}}}, "ground_state": {"method": "r²SCAN", "program": "dft", "energy_above_hull_meV_per_atom": 0, "magnetic_order": "none"}, "notes_on_the_results": {"notes": ["At Ir, a coarser mesh of k-points changes the gradient by 9%.", "Among the atoms of Ir, Vzz lies along 4 different directions.", "By Löwdin's projections in the DFT code, Ir's d orbitals hold 8.15 electrons, and dxy + dx²−y² − (dxz + dyz)/2 − dz² is −0.13, with z along the axis of Vzz. These counts move charge from anions to cations, so they compare only between sites with like neighbours, and to about 0.03 electron. A positive imbalance makes Vzz more positive, but uneven p orbitals, which aren't counted, often outweigh it.", "The gradient at Ir is less sure than the known error says.", "At Ti, Al and N, a coarser mesh of k-points may change the gradient by up to a quarter, or by 0.04 × 10²¹ V/m² where it is small."]}, "run_times": {"this_property": ["r²SCAN single point with electric field gradients (28 atoms, 7×7×7 k-mesh): 21 s on 4 vCPUs (Intel Xeon).", "r²SCAN single point with electric field gradients on a coarser k-mesh as a check (28 atoms, 5×5×5 k-mesh): 11 s on 4 vCPUs (Intel Xeon).", "r²SCAN single point (28 atoms, 6×6×6 k-mesh): 24 s on 4 vCPUs (AMD EPYC).", "Together these used 3.7 vCPU-minutes."]}}